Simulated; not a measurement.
{"formula": "K4Ni3O6", "space_group": "P1", "property": "electric field gradients and quadrupole couplings", "method": {"name": "r²SCAN+U (U = 2.4 eV on Ni)", "program": "our DFT code", "known_error": "In our tests on 74 crystals, none a known magnet or with a U, 83 quadrupole couplings lay typically 10% from the measured ones, but small ones can be far off, and in four salts with nearly degenerate d orbitals Fe's Mössbauer splittings were mostly 1.6 to 3 times too large."}, "notes": ["The gradients are for atoms at rest. Vzz is the tensor's principal value of largest size. A coupling is the size of eQVzz/h, for the isotope's tabulated quadrupole moment Q (Stone, IAEA, INDC(NDS)-0833, 2021). A site's number counts its element's sites in the structure's order.", "The gradients are those of the magnetic state, whose order, uneven filling of the orbitals or slight distortion can give a site a gradient or an asymmetry that the structure's symmetry forbids. Where it makes a site's atoms differ, the largest is given. An NQR line leaves out the hyperfine field of that order, which would split it.", "The remaining notes are on the crystal's structure and ground state.", "In our tests on oxides, the gap in r²SCAN with a U missed measured ones by 0.5 eV on average, and was about as often too wide as too narrow.", "r²SCAN+U can choose the wrong magnetic order, or give one to a crystal that really has none.", "With a U, an order of the d orbitals can distort a crystal far more than it really does."], "caution": "Some of these results are doubtful; see the notes after them.", "structure": {"cell": {"a": 5.387, "b": 5.428, "c": 7.769, "alpha": 89.03, "beta": 88.28, "gamma": 68.44}, "sites": [["K", "1a", 0, 0, 0], ["K", "1a", 0.0225, 0.0316, 0.5078], ["K", "1a", 0.6586, 0.672, 0.2611], ["K", "1a", 0.6993, 0.7037, 0.7784], ["Ni", "1a", 0.3012, 0.3093, 0.223], ["Ni", "1a", 0.3516, 0.3512, 0.8925], ["Ni", "1a", 0.375, 0.3902, 0.5608], ["O", "1a", 0.0801, 0.4804, 0.0439], ["O", "1a", 0.1285, 0.5504, 0.3958], ["O", "1a", 0.2178, 0.6254, 0.7295], ["O", "1a", 0.48, 0.0749, 0.0479], ["O", "1a", 0.5269, 0.1497, 0.4003], ["O", "1a", 0.6168, 0.2207, 0.7354]], "relaxed_in": "r²SCAN+U (U = 2.4 eV on Ni)", "starting_structure": "a calculated one from the Materials Project"}, "values": {"sites": {"K1": {"Vzz_1e21_V_per_m2": 3.63, "asymmetry": 0.61, "Vzz_axis": "at 80° to its shortest bond (to O)", "isotope": "39K", "quadrupole_coupling_size_MHz": 5.29, "highest_NQR_line_MHz": 2.8}, "K2": {"Vzz_1e21_V_per_m2": 1.79, "asymmetry": 0.5, "Vzz_axis": "at 68° to its shortest bond (to O)", "isotope": "39K", "quadrupole_coupling_size_MHz": 2.62, "highest_NQR_line_MHz": 1.36}, "K3": {"Vzz_1e21_V_per_m2": -1.58, "asymmetry": 0.64, "Vzz_axis": "at 34° to its shortest bond (to O)", "isotope": "39K", "quadrupole_coupling_size_MHz": 2.31, "highest_NQR_line_MHz": 1.23}, "K4": {"Vzz_1e21_V_per_m2": 3.18, "asymmetry": 0.42, "Vzz_axis": "at 82° to its shortest bond (to O)", "isotope": "39K", "quadrupole_coupling_size_MHz": 4.63, "highest_NQR_line_MHz": 2.38}, "Ni1": {"Vzz_1e21_V_per_m2": -16.3, "asymmetry": 0.29, "isotope": "61Ni", "quadrupole_coupling_size_MHz": 63.8, "highest_NQR_line_MHz": 32.3}, "Ni2": {"Vzz_1e21_V_per_m2": -11.8, "asymmetry": 0.58, "isotope": "61Ni", "quadrupole_coupling_size_MHz": 46.4, "highest_NQR_line_MHz": 24.5}, "Ni3": {"Vzz_1e21_V_per_m2": -10.2, "asymmetry": 0.76, "isotope": "61Ni", "quadrupole_coupling_size_MHz": 39.9, "highest_NQR_line_MHz": 21.8}, "O1": {"Vzz_1e21_V_per_m2": -5.42, "asymmetry": 0.28, "isotope": "17O", "quadrupole_coupling_size_MHz": 3.36, "highest_NQR_line_MHz": 0.992}, "O2": {"Vzz_1e21_V_per_m2": -7.18, "asymmetry": 0.89, "isotope": "17O", "quadrupole_coupling_size_MHz": 4.45, "highest_NQR_line_MHz": 1.2}, "O3": {"Vzz_1e21_V_per_m2": -7.06, "asymmetry": 0.21, "isotope": "17O", "quadrupole_coupling_size_MHz": 4.37, "highest_NQR_line_MHz": 1.3}, "O4": {"Vzz_1e21_V_per_m2": -9.4, "asymmetry": 0.6, "isotope": "17O", "quadrupole_coupling_size_MHz": 5.82, "highest_NQR_line_MHz": 1.64}, "O5": {"Vzz_1e21_V_per_m2": -2.62, "asymmetry": 0.91, "isotope": "17O", "quadrupole_coupling_size_MHz": 1.62, "highest_NQR_line_MHz": 0.435}, "O6": {"Vzz_1e21_V_per_m2": -6.52, "asymmetry": 0.1, "isotope": "17O", "quadrupole_coupling_size_MHz": 4.04, "highest_NQR_line_MHz": 1.21}}}, "ground_state": {"method": "r²SCAN+U", "program": "our DFT code", "energy_above_hull_meV_per_atom": 1, "magnetic_order": "antiferromagnetic"}, "notes_on_the_results": {"notes": ["The gradient at Ni1, Ni2 and Ni3 is less sure than the known error says. In our repeats of gradients over 0.3 × 10²¹ V/m² that passed our other checks, our DFT code's and VASP's sizes differed by over a quarter at 17 of 48 sites of Ni and 12 of 44 of Ir, against 4% of all others.", "Where the asymmetry is near 1, Vzz's sign and axis say little.", "The remaining notes are on the crystal's structure and ground state.", "The crystal's relaxation began in space group C2/m with 13 atoms in the primitive cell, and didn't keep that symmetry.", "The electrons with a U may settle in several states, and this is the lowest that a search found in this cell."]}, "run_times": {"this_property": ["Our DFT code, r²SCAN+U single point with electric field gradients (26 atoms, 96 k-points, spin-polarised): 81 s on 16 vCPUs (AMD EPYC)."]}}